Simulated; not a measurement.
{"material": "amorphous Si₇₃La₂₇ oxide", "nominal_atomic_percent": {"La": 9.42, "O": 65.1, "Si": 25.48}, "how_its_cells_were_made": "The learned potential PET-MAD-S 1.6 cooled 6 melts of about 102 atoms (starting temperature 3300 to 4100 K) at 73 to 90 K/ps, with its pressure corrected to DFT's, to 45% of their starting temperature, and then to 300 K in a few ps. VASP, in r²SCAN+rVV10 without spin, then relaxed each glass's atoms and volume at 0 K. Springs kept the hot anions from pairing. So fast a quench leaves more disorder than a real glass has, and the composition may really crystallise or unmix.", "cell": "Number 6 of 6. One cell's values scatter about the glass's.", "atoms_in_the_cell": {"La": 10, "O": 67, "Si": 26}, "structure": {"method": "A learned potential's quench, last relaxed in r²SCAN+rVV10 by our DFT code.", "cubic_cell_side_angstrom": 11.506, "positions_angstrom": {"La": [[6.39, 1.87, 4.22], [11.34, 6.0, 3.17], [3.83, 10.49, 3.47], [3.67, 3.48, 2.38], [2.27, 10.53, 7.55], [11.06, 8.24, 5.95], [6.21, 4.74, 11.28], [1.01, 3.1, 7.56], [5.12, 8.22, 6.57], [6.38, 0.21, 7.7]], "O": [[4.48, 10.06, 7.52], [3.1, 1.09, 10.29], [11.5, 9.64, 0.92], [5.91, 5.47, 6.5], [3.75, 10.2, 11.23], [4.67, 5.57, 1.6], [10.12, 9.37, 10.21], [2.89, 11.43, 5.46], [10.7, 5.11, 10.19], [5.58, 0.12, 9.9], [9.73, 1.31, 4.05], [9.48, 2.75, 10.48], [3.94, 6.13, 4.96], [2.08, 9.74, 2.43], [2.12, 3.39, 9.48], [6.26, 10.96, 4.08], [0.65, 0.71, 8.24], [7.71, 9.46, 9.16], [1.38, 8.28, 7.42], [2.48, 2.54, 5.89], [2.66, 8.51, 9.58], [9.73, 8.36, 7.76], [0.33, 7.46, 10.94], [9.64, 11.02, 8.22], [7.12, 9.83, 6.34], [3.66, 6.91, 7.76], [6.56, 4.74, 9.05], [8.46, 4.85, 0.23], [5.09, 3.84, 4.42], [1.34, 4.23, 2.52], [4.98, 1.45, 6.12], [5.07, 8.01, 2.59], [9.67, 7.76, 0.75], [5.3, 8.48, 9.89], [8.42, 5.32, 7.11], [11.48, 10.51, 6.41], [4.72, 0.86, 0.8], [6.84, 7.18, 8.2], [1.79, 2.64, 0.52], [7.88, 1.27, 5.87], [1.36, 5.23, 0.12], [7.85, 1.63, 8.73], [2.7, 6.93, 2.78], [6.93, 2.3, 11.14], [3.92, 1.49, 3.75], [3.27, 8.59, 4.9], [6.36, 6.08, 4.01], [7.43, 7.38, 10.82], [8.59, 0.3, 10.99], [4.15, 3.37, 11.35], [5.98, 2.88, 1.95], [9.16, 3.52, 5.3], [1.29, 6.64, 4.91], [1.43, 6.14, 9.05], [11.4, 8.26, 3.2], [7.45, 7.16, 1.89], [10.44, 1.53, 6.61], [8.95, 10.31, 4.39], [7.09, 0.54, 1.61], [9.9, 6.07, 4.98], [10.98, 4.62, 6.9], [11.42, 10.82, 3.4], [3.7, 7.66, 0.33], [10.8, 3.87, 0.97], [7.09, 8.5, 4.18], [7.73, 9.59, 0.76], [9.43, 11.22, 1.93]], "Si": [[3.99, 7.01, 1.78], [4.33, 0.17, 10.84], [9.34, 9.51, 8.77], [0.51, 9.59, 2.48], [6.14, 1.66, 0.91], [6.97, 5.56, 7.76], [10.9, 0.15, 7.39], [9.77, 4.17, 11.19], [6.5, 7.43, 3.16], [3.87, 8.72, 10.63], [8.09, 8.0, 0.68], [2.3, 7.38, 8.4], [10.82, 8.6, 11.42], [3.51, 1.44, 5.39], [6.83, 8.15, 9.51], [7.37, 10.01, 4.78], [2.84, 2.67, 10.69], [5.32, 5.29, 5.0], [2.75, 7.13, 4.44], [0.57, 5.96, 10.4], [9.3, 1.91, 5.53], [8.23, 11.14, 0.89], [9.63, 4.91, 6.11], [0.91, 3.92, 1.0], [8.23, 1.73, 10.23], [9.89, 11.3, 3.47]]}}, "density": {"method": "The volume that VASP's r²SCAN+rVV10 gave after the learned potential's quench.", "known_error": "It was 4% from the measured density (root mean square) in 45 oxide glasses and dense films.", "g_per_cm3": 3.48}, "thermal_conductivity": {"method": "Calculated by the harmonic theory of Allen and Feldman, in r²SCAN+rVV10 without spin, by our plane-wave PAW DFT code. That relaxed the cell's atoms again at its volume, to 0.003 eV/Å, and found its force constants by perturbation theory, at 500 eV and Γ. They were interpolated to 4×4×4 wavevectors, with the long-ranged forces of the Born charges. A mode's diffusivity sums its couplings to the others by the heat flux, and we gave that sum's delta function a Gaussian's standard deviation of 1.3 meV, which is four spacings of the lower half of the modes. The modes have Bose–Einstein statistics, and the structure is frozen at every temperature. Anharmonicity, the long free paths of sound waves, any electrons' heat and a film's interfaces are left out.", "known_error": "It usually reads low, and it failed its check on films. For about 55 bulk oxide glasses at room temperature, it gave a median 0.8 of the measured value, and 0.65 to 1.1 for eight in ten. About a quarter of those were measured as diffusivities, which we multiplied by our own heat capacities. For 19 oxide and nitride films the median was 0.8 too, but that range was 0.5 to 1.6, and it predicted the changes between one laboratory's films no better than assuming none. In–Zn and In–Ga–Zn oxides read 0.45 to 0.75, and no oxide of Hf or Zr could be checked. Other temperatures are nearly unchecked, and the cold values can be much lower still, as Si₃N₄'s was at 100 K.", "at_300_k_w_per_m_k": 0.655, "along_x_y_and_z_at_300_k_w_per_m_k": [0.662, 0.649, 0.655], "by_temperature_w_per_m_k": {"100 K": 0.36, "150 K": 0.472, "200 K": 0.552, "250 K": 0.611, "300 K": 0.655, "400 K": 0.717, "500 K": 0.757, "600 K": 0.783}}, "dielectric_response": {"method": "Perturbation theory in r²SCAN+rVV10 by our DFT code, on a shifted 2×2×2 mesh, with the ions' part from the harmonic modes at Γ. One soft mode can dominate that part in a cell.", "known_error": "These weren't themselves checked against measurements. In 356 oxide cells both constants were a median 2% above those of a method in VASP, whose static constant erred by about 25% against measured oxides. That one was 1.6 to 1.8 times too high for five of nine films with much La or Zr, and only 0.4 to 0.6 of the four highest measured constants, those of Nb₂O₅, SrTa₂O₆, LaLuO₃ and a bismuth borate.", "electronic_dielectric_constant": 2.68, "static_dielectric_constant": 7.74, "mean_born_charges_e": {"La": 3.83, "O": -1.84, "Si": 3.27}}, "run_times": ["r²SCAN+rVV10 relaxation, perturbation theory with a field and Allen–Feldman sums in our DFT code (103 atoms): 512 s on 16 vCPUs (AMD EPYC)."]}